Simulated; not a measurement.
{"formula": "Cs2U2PuTe6", "space_group": "C2/m", "property": "band gap", "method": {"name": "HSE06, without phonons or spin–orbit coupling", "program": "dft", "known_error": "In our tests HSE06 gave no result for about one crystal in 500."}, "notes": ["The remaining notes are on the crystal's structure and ground state.", "A partly filled 5f shell has several states in r²SCAN, and a calculation can end in one that is up to 0.1 eV per atom above the lowest, with another gap and another ranking of the magnetic orders.", "The ground state's moments on uranium and plutonium are the spins alone, without the orbital moments that spin–orbit coupling brings. The real moments on uranium and plutonium, and their order, may be quite different, or they may vanish.", "The ground state's two gaps alone don't show whether spin–orbit coupling has inverted the bands.", "r²SCAN+rVV10 can choose the wrong magnetic order, or give one to a crystal that really has none."], "caution": "The crystal's structure or ground state is in some doubt; see the notes after the results.", "values": {"band_gap_eV": null}, "structure": {"cell": {"a": 7.875, "b": 13.448, "c": 9.385, "beta": 105.97}, "sites": [["Cs", "4g", 0, 0.1654, 0], ["U", "4h", 0, 0.3327, 0.5], ["Pu", "2c", 0, 0, 0.5], ["Te", "4i", 0.2763, 0, 0.309], ["Te", "8j", 0.232, 0.1678, 0.6927]], "relaxed_in": "r²SCAN+rVV10", "starting_structure": "a calculated one from the Alexandria database"}, "ground_state": {"method": "r²SCAN+rVV10", "program": "dft", "energy_above_hull_meV_per_atom": 8, "band_gap_eV": 0.1, "band_gap_with_spin_orbit_eV": 0.07, "magnetic_order": "ferromagnetic", "kind_of_order_is_decided_in_this_method": false}, "notes_on_the_results": {"notes": ["HSE06 gave no result. The electrons did not reach self-consistency.", "The remaining notes are on the crystal's structure and ground state.", "The magnetic order is undecided, since the lowest states are too close to rank with confidence.", "The magnetic order is in doubt, since the runs that ranked the orders may have filled the orbitals differently.", "In r²SCAN+rVV10, a gap as narrow as this crystal's is often half the real one, or less."]}, "run_times": {"this_property": ["HSE06 single point with band energies, with its SCF unconverged, 8 runs (11 atoms, 18 k-points, bands at 6 k-points, spin-polarised): 72 s to 6.5 min each on 16 vCPUs, summing to 24 min.", "PBEsol+U single point, with its SCF unconverged (11 atoms, 8 k-points, spin-polarised): 77 s on 4 vCPUs (AMD EPYC).", "PBEsol+U single point, 3 runs (11 atoms, 8 k-points, spin-polarised): 19 s to 3.5 min each on 4 vCPUs (AMD EPYC), summing to 4.4 min.", "PBEsol+U search for the lowest filling of the orbitals (11 atoms, 8 k-points, spin-polarised, light settings): 6.8 min on 4 vCPUs (AMD EPYC).", "Together these used 7.3 vCPU-hours."]}}